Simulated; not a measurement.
{"material": "amorphous SiO₂/largely crystalline HfO₂ with an oxide layer of 75% Sm and 25% Ta", "family": "dipole layers between amorphous silica and largely crystalline hafnia", "design": {"dopant": "Sm", "codopant": "Ta", "share": 25}, "added_cations_1e14_per_cm2": {"Sm": 5.44, "Ta": 1.81}, "method": "Learned potentials made this structure. NEP89 quenched the two films, and PET-MAD relaxed them, and then, with every mass set to 25 u, melted the middle of the stack at 5000 K, held it at 3200 K for 4.5 ps, cooled it to 1400 K in 9 ps and then to 100 K, and relaxed it. r²SCAN in our DFT code at 500 eV (PAW, Γ point, dipole correction) then relaxed it for up to 12 steps, towards 0.12 eV/Å. Atoms tagged 0 stayed where the potentials put them, and those tagged 2 moved as one body. The undoped stacks' and crystalline oxides' values were calculated beforehand in our DFT code, with the same PAW files. A threshold shift is the vacuum step of a blank, which is the same stack with a layer of HfO₂, less this stack's. The learned potential is poor for open 4f shells, so it melted Y in place of Sm, and only the DFT relaxation tells the two apart. There Sm is trivalent, with its 4f electrons held in the core, so their levels are left out of the gap.", "check_against_measurements": "This method missed its check: for six elements, differences between mean shifts were 0.32 V off, where 0.25 was allowed and predicting no change gives 0.44. That supports a large change's direction, and not its size. The other quantities are unchecked. No measured shift was compared for Sm.", "limits": "There is no silicon channel, gate metal or fixed charge, and the layer was put at the interface by hand. The potentials have no explicit long-range electrostatics. PET-MAD's energies favour large dipoles more than r²SCAN's do, so it probably exaggerates differences between layers. The slab's free faces can set its gap. The melt's height is fixed by an assumed volume for each oxide, which the added thickness mostly repeats.", "note": "This is one small glass. Its step scatters from glass to glass by 0.6 to 1.2 V, depending on the layer, so only the mean of many is a prediction. A state's shares are as our DFT code divides it among the atoms, and another division would give other shares.", "caution": "Some of these results are doubtful; see the notes after them.", "zero_of_the_shifts": "The blank only adds HfO₂ to HfO₂, which should shift nothing, yet its vacuum step lies 0.26 ± 0.05 V from that of the stack with no layer, for an unknown cause. So the zero of these shifts is unsure by about that much, and those from the blank were mostly more negative than the measured ones.", "threshold_shift_of_all_cells_V": {"mean": -0.351, "standard_error": 0.07, "cells": 128, "mean_from_the_stack_with_no_layer": -0.087}, "r2SCAN": {"vacuum_step_hafnia_less_silica_eV": -1.71, "slab_gap_eV": 4.27, "highest_filled_state_shares": {"O": 0.95, "Si": 0.03, "Hf": 0.0, "Ta": 0.0, "Sm": 0.02}, "lowest_empty_state_shares": {"O": 0.4, "Si": 0.0, "Hf": 0.6, "Ta": 0.0, "Sm": 0.0}, "threshold_shift_V": 0.165, "largest_force_left_eV_per_angstrom": 0.454, "dopants": {"Sm": {"effective_coordination_number": 5.54, "oxygen_bond_angstrom": 2.346, "share_of_its_oxygens_on_Si": 0.57, "share_of_its_oxygens_on_Hf": 0.32}, "Ta": {"effective_coordination_number": 4.51, "oxygen_bond_angstrom": 1.907, "share_of_its_oxygens_on_Si": 0.22, "share_of_its_oxygens_on_Hf": 0.33}}, "Si_O_Si_bridges": 41, "oxygens_on_one_Si": 14, "O_O_bonds": 0}, "structure_from_the_learned_potentials": {"cell_angstrom": [10.5, 10.5, 30.0], "elements": "O Si Si Si O O O Si O O O O O O O Si O O Si Si O O Si O O Si O O Si O Si O Si O Si O O O Si O O O O O Si Si O O O Si O O O O Si O O Si O O O O O Si O Si O Si Si Si O O O O O Hf O Hf O O Hf Hf Hf Hf Hf O O O Hf O O O O Hf O Hf O O O O O O O O O O O O O Hf O Hf Hf O Hf Hf O O O O Hf Hf O O O Hf O O Hf O Hf Hf Hf O O O Hf O O O O Hf O O O O Ta Sm O O Sm O O Sm O O O O O Sm Sm Ta O Sm O O", "tags": "1110101001101010110001001000111010000111111011110110101010000101001110101111211111112121212222212212122212221221222111112111222111222211221221211111111111111111111111", "positions_angstrom": [[1.292, 9.243, 15.677], [6.192, 8.576, 10.672], [0.021, 9.614, 12.151], [6.634, 8.382, 7.742], [8.244, 6.722, 13.411], [3.826, 2.789, 9.057], [7.419, 8.63, 11.773], [9.465, 2.589, 8.509], [0.504, 2.255, 8.046], [3.504, 6.15, 14.872], [1.98, 6.974, 9.859], [0.215, 10.23, 8.003], [3.43, 8.456, 13.786], [9.564, 5.928, 6.322], [9.384, 2.307, 15.184], [0.152, 10.073, 6.368], [1.159, 1.11, 10.24], [6.872, 5.097, 11.926], [8.408, 1.641, 6.073], [4.251, 2.934, 7.517], [5.741, 6.997, 7.744], [1.511, 9.907, 12.591], [5.97, 5.375, 7.664], [7.142, 5.053, 6.601], [5.785, 6.974, 10.524], [5.689, 0.572, 6.335], [8.088, 7.968, 7.198], [10.138, 7.206, 8.633], [10.43, 1.823, 11.185], [2.821, 6.173, 12.287], [5.961, 5.367, 10.593], [8.391, 1.663, 7.708], [3.595, 3.317, 10.574], [6.766, 9.087, 9.184], [2.854, 0.858, 6.38], [1.548, 0.157, 5.708], [4.211, 0.313, 5.665], [9.744, 0.512, 11.861], [0.363, 7.292, 10.065], [8.047, 4.144, 13.983], [4.642, 4.52, 10.911], [4.962, 9.458, 11.152], [2.214, 4.245, 10.543], [4.683, 4.481, 7.218], [5.078, 1.572, 15.44], [2.751, 7.003, 13.688], [4.192, 2.871, 15.903], [9.354, 2.393, 10.096], [3.076, 2.492, 6.455], [7.206, 5.468, 13.466], [0.306, 5.993, 11.208], [6.43, 4.784, 9.1], [10.455, 8.635, 10.827], [9.149, 4.119, 8.113], [4.931, 6.352, 15.621], [2.651, 0.53, 7.991], [1.149, 6.872, 14.034], [9.586, 7.378, 7.099], [9.504, 0.503, 5.674], [8.792, 3.213, 5.674], [6.974, 1.133, 5.484], [3.609, 2.114, 11.602], [6.045, 9.573, 6.829], [7.881, 2.984, 15.234], [5.433, 1.809, 7.371], [8.686, 4.574, 6.619], [9.59, 8.918, 13.342], [8.019, 8.38, 13.259], [1.972, 5.762, 10.969], [1.196, 0.878, 8.624], [7.176, 8.992, 14.466], [10.424, 8.464, 6.202], [8.451, 5.014, 20.838], [9.76, 5.137, 18.717], [3.136, 10.477, 18.677], [8.353, 6.431, 19.407], [10.167, 1.193, 22.701], [3.028, 3.786, 20.362], [5.003, 7.82, 20.702], [1.462, 1.671, 16.916], [4.941, 1.112, 18.916], [10.097, 3.851, 20.357], [10.242, 9.15, 20.334], [6.644, 9.124, 20.362], [6.667, 4.972, 24.089], [4.899, 10.412, 20.563], [4.919, 8.924, 24.454], [4.884, 2.82, 20.796], [4.919, 7.556, 22.983], [10.067, 2.482, 18.765], [3.163, 3.722, 22.503], [6.667, 6.44, 22.695], [10.171, 3.722, 22.506], [10.167, 4.971, 24.092], [3.165, 1.193, 22.698], [8.378, 1.137, 18.908], [4.914, 3.675, 24.454], [1.42, 8.921, 24.455], [9.273, 8.579, 16.3], [10.166, 6.441, 22.699], [8.434, 2.481, 20.812], [1.419, 3.674, 24.466], [1.416, 0.864, 24.516], [8.417, 0.867, 24.515], [1.386, 3.823, 15.239], [8.414, 6.119, 24.513], [6.674, 3.72, 22.506], [4.918, 0.865, 24.508], [9.872, 5.76, 15.512], [4.918, 2.306, 22.982], [6.675, 8.969, 22.5], [1.446, 1.168, 19.069], [1.416, 7.556, 22.981], [1.416, 6.118, 24.513], [8.418, 7.558, 22.981], [1.548, 6.478, 19.073], [10.387, 10.428, 18.571], [10.152, 7.559, 19.144], [1.384, 2.469, 20.736], [3.213, 7.799, 18.724], [10.167, 10.218, 24.086], [3.206, 9.127, 20.317], [1.455, 10.285, 20.584], [6.657, 2.345, 18.916], [3.169, 6.442, 22.699], [6.67, 10.221, 24.085], [10.169, 8.97, 22.499], [8.486, 10.253, 20.394], [6.774, 3.705, 20.423], [8.297, 7.796, 20.89], [1.416, 2.309, 22.99], [8.419, 2.31, 22.988], [3.166, 10.217, 24.085], [8.422, 3.676, 24.465], [7.858, 3.767, 16.628], [1.562, 7.767, 20.787], [3.166, 4.97, 24.09], [6.671, 1.192, 22.696], [6.868, 7.772, 18.623], [4.919, 6.118, 24.516], [8.421, 8.924, 24.456], [4.98, 6.641, 18.669], [3.166, 8.969, 22.498], [3.648, 5.477, 19.625], [0.255, 2.971, 12.258], [5.103, 7.902, 16.241], [2.47, 3.268, 16.62], [9.977, 4.029, 16.872], [6.544, 2.073, 14.941], [4.871, 5.532, 17.01], [3.467, 9.437, 15.745], [6.459, 5.364, 19.362], [6.047, 5.853, 14.535], [10.201, 0.269, 16.083], [5.103, 0.569, 16.766], [1.279, 5.0, 20.497], [6.57, 10.31, 18.722], [4.231, 0.627, 14.418], [8.29, 0.567, 17.006], [7.105, 9.219, 16.619], [3.547, 0.055, 12.286], [0.225, 7.494, 15.72], [1.791, 4.492, 17.852], [10.474, 4.666, 13.54], [3.267, 2.518, 18.718], [1.239, 6.944, 17.116]]}, "structure_after_r2SCAN": {"cell_angstrom": [10.5, 10.5, 30.0], "elements": "O Si Si Si O O O Si O O O O O O O Si O O Si Si O O Si O O Si O O Si O Si O Si O Si O O O Si O O O O O Si Si O O O Si O O O O Si O O Si O O O O O Si O Si O Si Si Si O O O O O Hf O Hf O O Hf Hf Hf Hf Hf O O O Hf O O O O Hf O Hf O O O O O O O O O O O O O Hf O Hf Hf O Hf Hf O O O O Hf Hf O O O Hf O O Hf O Hf Hf Hf O O O Hf O O O O Hf O O O O Ta Sm O O Sm O O Sm O O O O O Sm Sm Ta O Sm O O", "tags": "1110101001101010110001001000111010000111111011110110101010000101001110101111211111112121212222212212122212221221222111112111222111222211221221211111111111111111111111", "positions_angstrom": [[1.628, 8.656, 15.754], [6.253, 8.492, 10.647], [0.042, 9.574, 12.118], [6.634, 8.382, 7.742], [8.451, 6.422, 13.236], [3.826, 2.789, 9.057], [7.6, 8.364, 11.585], [9.465, 2.589, 8.509], [0.504, 2.255, 8.046], [3.758, 5.952, 14.508], [2.075, 6.898, 9.601], [0.215, 10.23, 8.003], [3.485, 8.364, 13.605], [9.564, 5.928, 6.322], [9.713, 1.944, 14.775], [0.152, 10.073, 6.368], [1.188, 1.002, 10.236], [6.977, 4.94, 11.78], [8.408, 1.641, 6.073], [4.251, 2.934, 7.517], [5.741, 6.997, 7.744], [1.292, 10.07, 12.976], [5.97, 5.375, 7.664], [7.142, 5.053, 6.601], [5.753, 6.918, 10.528], [5.689, 0.572, 6.335], [8.088, 7.968, 7.198], [10.138, 7.206, 8.633], [10.426, 1.682, 11.127], [2.987, 6.242, 11.991], [5.969, 5.321, 10.573], [8.391, 1.663, 7.708], [3.622, 3.28, 10.575], [6.766, 9.087, 9.184], [2.854, 0.858, 6.38], [1.548, 0.157, 5.708], [4.211, 0.313, 5.665], [9.662, 0.354, 11.669], [0.51, 7.298, 9.959], [8.264, 3.819, 13.688], [4.651, 4.488, 10.919], [5.093, 9.403, 11.211], [2.222, 4.188, 10.501], [4.683, 4.481, 7.218], [5.547, 1.131, 15.248], [2.937, 6.886, 13.468], [4.745, 2.445, 15.759], [9.38, 2.38, 10.094], [3.076, 2.492, 6.455], [7.398, 5.161, 13.314], [0.434, 6.002, 11.067], [6.43, 4.784, 9.1], [10.864, 8.644, 10.818], [9.149, 4.119, 8.113], [5.078, 5.902, 15.434], [2.651, 0.53, 7.991], [1.345, 6.649, 13.843], [9.586, 7.378, 7.099], [9.504, 0.503, 5.674], [8.792, 3.213, 5.674], [6.974, 1.133, 5.484], [3.629, 2.104, 11.618], [6.045, 9.573, 6.829], [8.23, 2.611, 14.912], [5.433, 1.809, 7.371], [8.686, 4.574, 6.619], [9.612, 8.766, 13.212], [8.116, 8.066, 13.086], [2.096, 5.747, 10.759], [1.196, 0.878, 8.624], [7.171, 8.589, 14.233], [10.424, 8.464, 6.202], [8.856, 4.267, 20.467], [10.37, 4.551, 18.51], [3.591, 9.702, 18.261], [8.754, 5.713, 19.07], [10.57, 0.398, 22.354], [3.422, 3.062, 20.0], [5.428, 7.073, 20.378], [1.949, 1.095, 16.552], [5.403, 0.488, 18.721], [10.549, 3.126, 20.054], [10.656, 8.471, 20.026], [7.074, 8.404, 20.046], [7.07, 4.178, 23.743], [5.292, 9.629, 20.239], [5.322, 8.13, 24.107], [5.318, 1.943, 20.431], [5.322, 6.762, 22.637], [10.483, 1.851, 18.42], [3.566, 2.927, 22.157], [7.07, 5.645, 22.348], [10.574, 2.927, 22.16], [10.57, 4.176, 23.746], [3.568, 0.398, 22.352], [8.864, 0.429, 18.611], [5.317, 2.88, 24.107], [1.823, 8.126, 24.109], [9.57, 7.988, 15.945], [10.569, 5.646, 22.352], [8.846, 1.753, 20.472], [1.822, 2.879, 24.119], [1.819, 0.069, 24.169], [8.82, 0.072, 24.168], [1.945, 3.453, 15.182], [8.816, 5.324, 24.166], [7.077, 2.925, 22.16], [5.321, 0.07, 24.161], [10.164, 5.291, 15.265], [5.321, 1.511, 22.636], [7.078, 8.174, 22.154], [1.861, 0.431, 18.685], [1.819, 6.761, 22.634], [1.819, 5.323, 24.166], [8.821, 6.763, 22.635], [1.755, 5.755, 18.838], [10.726, 9.802, 18.403], [10.513, 6.979, 18.702], [1.765, 1.694, 20.369], [3.532, 6.938, 18.532], [10.57, 9.423, 23.74], [3.614, 8.364, 19.982], [1.934, 9.552, 20.22], [7.119, 1.687, 18.561], [3.572, 5.647, 22.352], [7.072, 9.426, 23.739], [10.572, 8.175, 22.153], [8.883, 9.517, 20.147], [7.178, 2.999, 20.058], [8.72, 7.021, 20.555], [1.819, 1.514, 22.643], [8.822, 1.515, 22.641], [3.569, 9.422, 23.738], [8.825, 2.881, 24.118], [8.25, 3.355, 16.32], [1.858, 7.047, 20.5], [3.569, 4.175, 23.744], [7.074, 0.397, 22.349], [7.259, 7.093, 18.347], [5.322, 5.323, 24.169], [8.824, 8.129, 24.11], [5.374, 5.904, 18.445], [3.569, 8.174, 22.152], [4.442, 4.632, 19.594], [0.415, 2.716, 12.211], [5.37, 7.356, 16.161], [3.013, 2.731, 16.469], [10.467, 3.409, 16.554], [6.962, 1.616, 14.619], [4.851, 4.94, 16.709], [3.83, 9.075, 15.784], [6.978, 4.62, 18.873], [6.281, 5.437, 14.432], [10.533, -0.266, 15.249], [5.64, 0.097, 16.538], [1.74, 4.289, 20.333], [7.047, 9.686, 18.483], [4.541, 0.294, 14.292], [8.796, 0.022, 16.664], [7.457, 8.65, 16.422], [3.548, -0.011, 12.278], [0.611, 6.954, 15.666], [2.369, 3.761, 17.94], [10.573, 4.622, 13.169], [3.726, 1.741, 18.397], [1.686, 6.068, 16.848]]}, "notes_on_the_results": {"known_limit": "Where our DFT code holds a lanthanide's 4f shell in the core, it uses pslibrary's PAW files with an added f projector. That projector was set by agreement with VASP, so a repeat in VASP isn't wholly independent. "}, "run_times": ["melt and quench of 2 cells with the learned potential PET-MAD, 64 runs (166 atoms): 3,091 to 5,809 s each on 4 vCPUs (AMD EPYC, Intel Xeon).", "r²SCAN relaxation in our DFT code, 128 runs (166 atoms): 147 to 1,119 s each on 16 vCPUs (AMD EPYC, Intel Xeon).", "HSE06 single point in our DFT code, 4 runs (166 atoms): 480 to 665 s each on 16 vCPUs (AMD EPYC)."]}